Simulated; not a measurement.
{"formula": "Sc4Se5S", "space_group": "C2/m", "property": "Bader charges", "method": {"name": "r²SCAN, with Bader's analysis of the density", "program": "our DFT code", "known_error": "In our tests on over 100 crystals, our DFT code's and VASP's mean charges of an element differed by 0.01 e in the median, and by about 0.3 e at most, in perchlorates, where our DFT code's match a calculation with all the electrons."}, "notes": ["Sites are numbered by element in the order of the structure's list, and are given only where an element's atoms differ by 0.05 e or more.", "A Bader charge is not an oxidation state: in a salt it's usually smaller, and in an alloy it also counts how the atoms share the space.", "Our own script averages the atoms' charges, and gives any maximum of the density on a bond between two like atoms of a non-metal or metalloid to those atoms.", "Electrons between the atoms, as in an electride, count as an atom's unless the density has a maximum there."], "caution": "The crystal's structure or ground state is in some doubt; see the notes after the results.", "structure": {"cell": {"a": 16.613, "b": 3.817, "c": 7.738, "beta": 104.06}, "sites": [["Sc", "4i", 0.1722, 0, 0.601], ["Sc", "4i", 0.4968, 0, 0.2436], ["Se", "2a", 0, 0, 0], ["Se", "4i", 0.3368, 0, 0.6539], ["Se", "4i", 0.3376, 0, 0.171], ["S", "2c", 0, 0, 0.5]], "relaxed_in": "r²SCAN", "starting_structure": "a calculated one from the Alexandria database"}, "values": {"mean_charges_e": {"Sc": 1.81, "Se": -1.16, "S": -1.42}, "charges_of_unlike_sites_e": {"Se1": -1.18, "Se2": -1.21, "Se3": -1.1}, "mean_basin_volumes_Å3": {"Sc": 10.7, "Se": 33.7, "S": 26.9}}, "ground_state": {"method": "r²SCAN", "program": "our DFT code", "energy_above_hull_meV_per_atom": 91, "magnetic_order": "none"}, "notes_on_the_results": {"notes": ["The remaining notes are on the crystal's structure and ground state.", "The ground state's bands, in r²SCAN, touch or overlap only slightly, and that functional can close a real gap."]}, "run_times": {"this_property": ["Our DFT code, r²SCAN single point with Bader charges (10 atoms, 450 k-points): 15 s on 16 vCPUs (AMD EPYC)."]}}